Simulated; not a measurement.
{"formula": "SrMg4Pt2", "space_group": "P4_2/mnm", "property": "orbital make-up of the electronic states", "method": {"name": "r²SCAN, with Löwdin's projections of the states", "program": "our DFT code", "known_error": "In our tests on 61 crystals, our DFT code and VASP agreed within 0.05 eV on a centre and 1 point on a share nine times in ten, but another choice of orbitals often changes a share by 10 to 60% of itself, and typically moves a centre by 0.1 eV, or by 0.3 for an early metal's d and 0.7 for a metal's p."}, "notes": ["Our DFT code projects the states on free atoms' orbitals, made orthogonal by Löwdin's method, and our own script averages over energy, so counts and shares are approximate.", "A shell's centre is the mean energy of the middle 80% of its filled states, over all its element's atoms, and its marks are the means around their 10% and 90% points. Its count includes its share of the bonds, so a formally empty shell has one too.", "Energies are from the Fermi level, and states are counted down to −12 eV. A shell may have gaps between its marks, so its centre is a mean and needn't be a level. Weight in a distant band can pull a mark far out, and the centre too.", "Densities of states are of both spins, and are converged to about 5%, except beside narrow peaks and in dips. Those at the Fermi level are averaged over about 0.1 eV, so beside a steep edge they take in its tail.", "The empty d shell of Sr is projected on for the shares, and not for the counts.", "The d shell of Sr is wide enough to take in part of the neighbours' states, so its weight at the Fermi level can be too high.", "These states are calculated without spin–orbit coupling, which would split Pt 5d."], "caution": "Some of these results are doubtful; see the notes after them.", "values": {"filled_shells": {"Pt 5d": {"electrons_per_atom": 9.5, "centre_eV": -3.09, "lower_mark_eV": -3.8, "upper_mark_eV": -2.5}}, "states_at_the_fermi_level_per_eV_per_atom": 0.4, "mean_states_per_eV_per_atom_in_ranges_from_the_fermi_level": {"−1.5 to 0 eV": 0.33, "−0.3 to 0 eV": 0.4, "0 to 0.3 eV": 0.39, "0 to 1.5 eV": 0.42}, "shares_at_the_fermi_level_percent": {"Sr 4d": 17, "Pt 5d": 10, "the rest": 74}, "states_at_the_fermi_level_per_eV_per_atom_of_its_element": {"Sr 4d": 0.47, "Pt 5d": 0.14}}, "structure": {"cell": {"a": 8.286, "c": 4.35}, "sites": [["Sr", "2a", 0, 0, 0], ["Mg", "8i", 0.165, 0.5878, 0], ["Pt", "4f", 0.2746, 0.2746, 0]], "relaxed_in": "r²SCAN", "starting_structure": "a calculated one from the Alexandria database"}, "ground_state": {"method": "r²SCAN", "program": "our DFT code", "energy_above_hull_meV_per_atom": 9, "magnetic_order": "none"}, "notes_on_the_results": {"notes": ["Within 1.5 eV of the Fermi level the density of states, per eV and atom and averaged over about 0.1 eV, is highest (0.61) at +1.30 eV. Within 1.5 eV of the Fermi level it is lowest (0.20) at the lower end of that range.", "The rest of the states lies in shells that aren't named, such as most elements' outer s, or in no orbital, as between the atoms. At the Fermi level it is so large that the named shells are a poor description. Most metals' empty p shells aren't projected on, so their neighbours' counts and shares take in part of that weight."]}, "run_times": {"this_property": ["Our DFT code, r²SCAN single point with density of states, 2 runs (14 atoms, 200 k-points, 960-point k-mesh for the density of states): 22 to 24 s each on 16 vCPUs (AMD EPYC).", "Of these, the runs added for the analysis of the shells (methods run: r²SCAN) used 6.4 vCPU-minutes.", "Of these, the runs added for the analysis of the Fermi level (methods run: r²SCAN) used 5.9 vCPU-minutes.", "A calculation may also rest on runs that weren't added for it."]}}